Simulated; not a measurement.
{"formula": "Na6Br5Cl", "space_group": "C2/m", "property": "Bader charges", "method": {"name": "r²SCAN+rVV10, with Bader's analysis of the density", "program": "our DFT code", "known_error": "In our tests on over 100 crystals, our DFT code's and VASP's mean charges of an element differed by 0.01 e in the median, and by about 0.3 e at most, in perchlorates, where our DFT code's match a calculation with all the electrons."}, "notes": ["A Bader charge is not an oxidation state: in a salt it's usually smaller, and in an alloy it also counts how the atoms share the space.", "Our own script averages the atoms' charges, and gives any maximum of the density on a bond between two like atoms of a non-metal or metalloid to those atoms.", "The remaining notes are on the crystal's structure and ground state.", "The gap of a halide in r²SCAN+rVV10 is typically 25 to 35% too narrow, by our tests."], "values": {"mean_charges_e": {"Na": 0.87, "Br": -0.87, "Cl": -0.89}, "mean_basin_volumes_Å3": {"Na": 9.4, "Br": 41.3, "Cl": 36.5}}, "structure": {"cell": {"a": 7.16, "b": 12.399, "c": 7.158, "beta": 109.49}, "sites": [["Na", "4i", 0.2578, 0, 0.7448], ["Na", "8j", 0.2438, 0.338, 0.7455], ["Br", "2a", 0, 0, 0], ["Br", "4g", 0, 0.3324, 0], ["Br", "4h", 0, 0.1667, 0.5], ["Cl", "2d", 0, 0.5, 0.5]], "relaxed_in": "r²SCAN+rVV10", "starting_structure": "a calculated one from the Alexandria database"}, "ground_state": {"method": "r²SCAN+rVV10", "program": "our DFT code", "energy_above_hull_meV_per_atom": 4, "magnetic_order": "none"}, "run_times": {"this_property": ["Our DFT code, r²SCAN+rVV10 single point with Bader charges (12 atoms, 135 k-points): 8 s on 16 vCPUs (Intel Xeon)."]}}